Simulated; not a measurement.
{"formula": "Rb4NaF6", "space_group": "R-3c", "property": "band gap", "method": {"name": "HSE06, without phonons or spin–orbit coupling", "program": "dft", "known_error": "In our tests HSE06 and r²SCAN disagreed on which magnets are half-metals, as on Co₂MnSi and Co₂FeSi, and we have no test of one spin's gap against measurement."}, "notes": ["HSE06 exaggerates a metal's splitting of the spins, and can make a half-metal of one that really has no such gap, or no moments.", "The calculation keeps the crystal's symmetry, so it could miss a gap that needs orbitals or charges to order, or atoms to pair.", "The remaining notes are on the crystal's structure and ground state.", "r²SCAN can give a metal moments that are too large, or that the real one lacks, and can choose the wrong order."], "caution": "The crystal's structure or ground state is in some doubt; see the notes after the results.", "structure": {"cell": {"a": 10.479, "c": 13.529}, "sites": [["Rb", "6a", 0, 0, 0.25], ["Rb", "18e", 0.3702, 0, 0.25], ["Na", "6b", 0, 0, 0], ["F", "36f", 0.0201, 0.1862, 0.3991]], "relaxed_in": "r²SCAN", "starting_structure": "a calculated one from the Alexandria database"}, "values": {"band_gap_eV": 0.0, "gap_of_one_spin_eV": 8.57, "sizes_of_the_largest_moments_within_atomic_spheres_μB": {"F": 0.17}}, "ground_state": {"method": "r²SCAN", "program": "dft", "energy_above_hull_meV_per_atom": 46, "band_gap_eV": 0.0, "magnetic_order": "ferromagnetic", "kind_of_order_is_decided_in_this_method": false}, "notes_on_the_results": {"notes": ["The bands touch, cross or nearly do, so any gap is under 0.05 eV.", "The band edges aren't followed once the gap has closed, so how far the bands overlap or have crossed is unknown.", "It is a half-metal in HSE06: the majority spin has a gap of 8.57 eV, with the Fermi level about 1.0 eV above the gap's lower edge.", "In r²SCAN it is a half-metal too.", "The remaining notes are on the crystal's structure and ground state.", "The magnetic order is undecided, since the lowest states are too close to rank with confidence.", "The ground state's Fermi level lies less than 0.1 eV below a gap of about 6.8 eV, with 2 holes between them for every 22 atoms. The crystal's carriers and moments are those of holes in its anions' p bands. A functional without exact exchange spreads such holes too far, and so can a hybrid on the same symmetric structure. A real crystal would probably trap them, on single anions or in bonds between two, and not be a magnetic metal."]}, "run_times": {"this_property": ["HSE06 single point with band energies (22 atoms, 50 k-points, bands at 7 k-points, spin-polarised): 3.9 min on 16 vCPUs (Intel Xeon)."]}}